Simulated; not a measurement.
{"formula": "Rb4GaBr5", "space_group": "I4", "property": "spin–orbit splittings at the band edges", "method": {"name": "r²SCAN with spin–orbit coupling", "program": "dft", "known_error": "In our tests on 11 semiconductors with no atom heavier than tellurium, r²SCAN's split-off energies were typically 5% under the measured ones (in Carrier and Wei, arXiv:cond-mat/0403409), while its gaps are usually too narrow, and its spin splittings have had only one test against measurement (Sakano et al., arXiv:1205.3005)."}, "notes": ["The bands, and so the gap, were made self-consistent with spin–orbit coupling, with no atom moved.", "Coordinates of k are in the reciprocal axes of the conventional cell.", "The remaining notes are on the crystal's structure and ground state.", "The gap of a halide in r²SCAN+rVV10 is typically 25 to 35% too narrow, by our tests."], "values": {"r²SCAN_gap_without_the_coupling_eV": 3.91, "r²SCAN_gap_with_the_coupling_eV": 3.89, "valence_top_at": "zone-boundary point k = (0.5, 0.5, 0.5)", "conduction_bottom_at": "near k = (0.25, 0, 0.5)", "valence_spin_splitting_meV": 0, "conduction_spin_splitting_meV": 2, "conduction_spin_splitting_coefficient_α_eV_Å": "under 0.05"}, "structure": {"cell": {"a": 10.597, "c": 6.799}, "sites": [["Rb", "8c", 0.0966, 0.2971, 0], ["Ga", "2a", 0, 0, 0.5104], ["Br", "2a", 0, 0, 0.1099], ["Br", "8c", 0.0952, 0.2894, 0.5003]], "relaxed_in": "r²SCAN+rVV10", "starting_structure": "a calculated one from the Alexandria database"}, "ground_state": {"method": "r²SCAN+rVV10", "program": "dft", "energy_above_hull_meV_per_atom": 63, "magnetic_order": "none"}, "notes_on_the_results": {"notes": ["Without the coupling, neither edge is a threefold level that lies clear of the other bands, so no split-off energy is given.", "Spins at the valence edge: the band's two branches lie within 1 meV of each other. The edge is a valley away from the k-points at which time reversal makes them meet, so it has no linear coefficient.", "Spins at the conduction edge: the band's two branches lie 1.9 meV apart. The edge lies 0.148 Å⁻¹ from the zone-boundary point k = (0.5, 0, 0.5), where time reversal makes them meet, and under 1 meV lower than the band there. Near that point they have no splitting that is linear in k, or one with a coefficient under 0.05 eV Å. The fit gives about 0.012, which is too small to be resolved here."]}, "run_times": {"this_property": ["r²SCAN single point, 2 runs (10 atoms): 9 s (32 k-points) and 15 s (96 k-points) on 4 vCPUs (Intel Xeon).", "r²SCAN single point with band energies, 2 runs (10 atoms, 32 k-points): 29 s (bands at 43 k-points) and 30 s (bands at 37 k-points) on 4 vCPUs (Intel Xeon).", "r²SCAN+SOC single point with band energies (10 atoms, 32 k-points, with a search for the band edges over many further k-points): 19 s on 16 vCPUs (AMD EPYC).", "Together these used 11 vCPU-minutes."]}}